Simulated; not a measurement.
{"title": "SiH₂CH₃* → SiH* + CH₄(g), at the two atoms of one dimer (Ge–SiH₂CH₃ and Ge–H) on otherwise H-covered Si(001)-2×1", "sort": "elimination from an adsorbed fragment", "process": "epitaxy on Si from the vapour, or its doping, pretreatment or contamination", "equation": "SiH₂CH₃* → SiH* + CH₄(g)", "surface": "H-covered Si(001)-2×1: rows of dimers, eight to a cell. Each dangling bond bears H, except at the reacting site. The site is the two atoms of one dimer (Ge and Ge), of which the first bears SiH₂CH₃ and the second H. In the equation, * marks a group on the surface.", "series": [{"series": "elimination from an adsorbed fragment, as the reaction changes (crystal: Si; face: (001)-2×1; cover of the other sites: H; site: the two atoms of one dimer; site's atoms: Ge and Ge)", "what_changes": "the reaction", "here": "SiH₂CH₃* → SiH* + CH₄(g), at the two atoms of one dimer (Ge–SiH₂CH₃ and Ge–H)"}, {"series": "elimination from an adsorbed fragment, as the site's atoms change (reaction: SiH₂CH₃* → SiH* + CH₄(g); crystal: Si; face: (001)-2×1; cover of the other sites: H; site: the two atoms of one dimer)", "what_changes": "the site's atoms", "here": "at the two atoms of one dimer (Ge–SiH₂CH₃ and Ge–H)"}, {"series": "elimination from an adsorbed fragment, as the face changes (reaction: SiH₂CH₃* → SiH* + CH₄(g); crystal: Si; cover of the other sites: H; site's atoms: Ge and Ge)", "what_changes": "the face", "here": "(001)-2×1, at the two atoms of one dimer (Ge–SiH₂CH₃ and Ge–H)"}], "method": {"slab": "The slab has 7 atomic layers, and was built at the bulk's r²SCAN+rVV10 lattice constants. Its lowest two layers are held, as is the underside's ending of H. The top's reconstruction and cover were chosen, and weren't tested against others. For this record DFT relaxed all but the 64 held atoms of the slab's 166 (Ge₂Si₁₁₁CH₅₂), in a periodic cell of 15.37 by 15.37 Å at 90° (2.36 nm²) that is 27.5 Å high.", "dft": "Plane-wave PAW DFT in our DFT code, with a cutoff of 510 eV (around which the plane waves fade out), the single k-point (0.25, 0.25), Gaussian smearing of 0.02 eV and a dipole correction. Each gas is one molecule in a box, at the same cutoff. Structures were converged on r²SCAN+rVV10's own forces, to 0.03 eV/Å unless a doubt says otherwise, by our optimiser, in which a learned potential only chooses the next point. Each energy is then a single point with a search for lower electronic states, magnetic ones included. The values in HSE06-D3(BJ), rev-vdW-DF2, RPBE and ωB97M-V are such single points on r²SCAN+rVV10's structures, and not those methods' own minima or saddles. RPBE has no dispersion term, so can put a state that dispersion binds, as it does a large adsorbed molecule, far too high.", "search": "Paths were searched with the potential PET-MAD (PET-MAD-S 1.6, learned from r²SCAN without spin), with D3(BJ) added. From 1 choice of reacting atoms it relaxed 112 poses with the bonds half made, tried to climb from 16 of them to saddles, and drove the bonds from 10 other starts, and found 8 paths, repeats included. 3 of the lowest paths were then tried in DFT. The record gives one that runs downhill from the gas if there is one, and otherwise the lowest, preferring those without side reactions. Each saddle has a negative curvature in DFT, and was followed down on both sides. A lower path, or another reaction altogether, may exist.", "clusters": "A value “on a cluster” is the slab's in ωB97M-V, plus the named method's less ωB97M-V's on CH16GeSi5, which is cut from each structure around the reacting atoms, with H on its 10 cut bonds. A gas is its own cluster. Those runs are our DFT code's, all-electron and scalar-relativistic, with the functionals in x2c-TZVPPall with added diffuse functions, and with no counterpoise correction. CCSD(T) is on restricted Hartree–Fock orbitals, with a frozen core and frozen natural orbitals, in x2c-TZVPPall, and MP2 adds the step to x2c-QZVPPall with diffuse functions, without extrapolating. Whatever the cluster leaves out, such as most of a molecule's binding by dispersion, stays the hybrid's. As a test of the cut, the change from r²SCAN+rVV10 to ωB97M-V in the barrier differs by 0.01 eV between cluster and slab, or 0% of that value.", "zero_point_terms": "They are harmonic, from the vibrations of 8 atoms at and around the reacting bonds, with all the others held. Each is for r²SCAN+rVV10's own states, and needn't suit a method whose value is between others. ", "warnings": "The optimiser's points go through the program's interface for dynamics, which can warn of a trajectory's energy whenever the search jumps to an unrelated structure. A real change of electronic state at a given structure shows against its single point, and is then listed as a doubt."}, "known_errors": ["This sort of step hasn't been checked against measurements. Where 17 of our saddles' energies from the gas were set against experiments, mostly for small molecules on silicon and metals, r²SCAN+rVV10 was off by 0.38 eV on average (70% of their mean size), and too low in 16. On the same structures the error was 0.30 eV (55%) in rev-vdW-DF2, 0.28 eV (51%) in RPBE.", "In 94 random steps of this kind, a second search with two to four times the tries found a path more than 0.1 eV lower, or one with no barrier, in 6, where barriers averaged 1.0 eV. Six slower ones hadn't ended, and neither search can find a mechanism that wasn't among its routes.", "On our structures, mostly of non-metals, VASP's single points repeated 133 of r²SCAN+rVV10's barriers to 0.008 eV on average (1% of their mean size), and 159 reaction energies to 0.012 eV (1%). A finer k-mesh moved such values by under 0.01 eV on average (under 1%), and by 0.17 eV at most.", "Energies are electronic ones, extrapolated to no smearing, with no zero-point, thermal or entropy terms and no spin–orbit coupling. They hold for this slab and coverage, and the slab's size wasn't varied for this case."], "reacting_bonds": {"site_and_mechanism": "the group's CH₃ leaves with one of its own H atoms", "bonds_to_form": ["C161–H165"], "bonds_to_break": ["Si160–C161", "Si160–H165"]}, "outcome": "One saddle was found on the path.", "values": [{"quantity": "barrier", "definition": "The energy of the saddle less that of the surface before the step.", "eV": {"r²SCAN+rVV10": 2.78, "CCSD(T) on a cluster": 2.92, "HSE06-D3(BJ)": 2.83, "rev-vdW-DF2": 2.61, "RPBE": 2.69, "ωB97M-V": 2.96}, "agreement": "The slab's 4 methods with dispersion span 0.35 eV, or 13% of r²SCAN+rVV10's value.", "zero_point_term_to_add_eV": {"r²SCAN+rVV10": -0.07}}, {"quantity": "reverse barrier", "definition": "The energy of the saddle less that of the path's end.", "eV": {"r²SCAN+rVV10": 1.1, "CCSD(T) on a cluster": 1.21, "HSE06-D3(BJ)": 1.25, "rev-vdW-DF2": 1.13, "RPBE": 1.13, "ωB97M-V": 1.26}, "agreement": "The slab's 4 methods with dispersion span 0.16 eV, or 15% of r²SCAN+rVV10's value.", "zero_point_term_to_add_eV": {"r²SCAN+rVV10": -0.07}}, {"quantity": "reaction energy", "definition": "The energy of the products apart less that of the surface before the step. It's negative where the step releases energy. The surface after was relaxed from this path's end, and may not be in its lowest form.", "eV": {"r²SCAN+rVV10": 1.79, "CCSD(T) on a cluster": 1.85, "HSE06-D3(BJ)": 1.73, "rev-vdW-DF2": 1.58, "RPBE": 1.47, "ωB97M-V": 1.84}, "agreement": "The slab's 4 methods with dispersion agree on the sign, and span 0.26 eV, or 15% of r²SCAN+rVV10's value. RPBE, without dispersion, has the same sign as r²SCAN+rVV10.", "zero_point_term_to_add_eV": {"r²SCAN+rVV10": -0.02}}, {"quantity": "reaction energy before anything leaves", "definition": "The energy of the path's end less that of the surface before the step.", "eV": {"r²SCAN+rVV10": 1.67, "CCSD(T) on a cluster": 1.71, "HSE06-D3(BJ)": 1.58, "rev-vdW-DF2": 1.47, "RPBE": 1.55, "ωB97M-V": 1.7}, "agreement": "The slab's 4 methods with dispersion agree on the sign, and span 0.23 eV, or 14% of r²SCAN+rVV10's value. RPBE, without dispersion, has the same sign as r²SCAN+rVV10.", "zero_point_term_to_add_eV": {"r²SCAN+rVV10": 0.0}}, {"quantity": "desorption energy of what leaves", "definition": "The energy of the products apart less that of the path's end. It includes the surface's relaxation afterwards, and no barrier to it was searched for.", "eV": {"r²SCAN+rVV10": 0.12, "CCSD(T) on a cluster": 0.14, "HSE06-D3(BJ)": 0.15, "rev-vdW-DF2": 0.11, "RPBE": -0.08, "ωB97M-V": 0.14}, "agreement": "The slab's 4 methods with dispersion agree on the sign, and span 0.04 eV, or 33% of r²SCAN+rVV10's value. RPBE, without dispersion, has the opposite sign to r²SCAN+rVV10.", "zero_point_term_to_add_eV": {"r²SCAN+rVV10": -0.03}}], "rate_constants": {"about": "log₁₀ of rates in s⁻¹ over one saddle at one site, by harmonic transition-state theory. Each takes its method's energies, and r²SCAN+rVV10's quantum vibrations of the atoms that the zero-point terms cover, with those under 50 cm⁻¹ raised to that. The spread is that of the methods with dispersion. It isn't the whole error, since tunnelling, other paths, anharmonic motion and the other atoms' entropy are left out. None is given where a barrier is too low for the theory, or from a molecule that the method binds by under 3kT. They haven't been checked against measurements, and aren't rates of growth or etching.", "tables": [{"of": "From the surface before the step over the saddle.", "rates": [{"celsius": 400, "log10_per_second": {"r²SCAN+rVV10": -7.3, "CCSD(T) on a cluster": -8.4, "HSE06-D3(BJ)": -7.7, "rev-vdW-DF2": -6.0, "RPBE": -6.6, "ωB97M-V": -8.7}, "spread_in_decades": 2.7}, {"celsius": 600, "log10_per_second": {"r²SCAN+rVV10": -2.6, "CCSD(T) on a cluster": -3.4, "HSE06-D3(BJ)": -2.9, "rev-vdW-DF2": -1.6, "RPBE": -2.1, "ωB97M-V": -3.6}, "spread_in_decades": 2.0}, {"celsius": 800, "log10_per_second": {"r²SCAN+rVV10": 0.4, "CCSD(T) on a cluster": -0.3, "HSE06-D3(BJ)": 0.1, "rev-vdW-DF2": 1.2, "RPBE": 0.8, "ωB97M-V": -0.5}, "spread_in_decades": 1.7}, {"celsius": 1000, "log10_per_second": {"r²SCAN+rVV10": 2.4, "CCSD(T) on a cluster": 1.8, "HSE06-D3(BJ)": 2.2, "rev-vdW-DF2": 3.1, "RPBE": 2.8, "ωB97M-V": 1.7}, "spread_in_decades": 1.4}]}]}, "states": {"about": "All of these are r²SCAN+rVV10's, unless a key names another method. An atom's number is its place in the cell, and a bonded neighbour is any atom within about 1.3 times the sum of the covalent radii, which at a saddle can be a mere contact. Energies count from the surface before the step, with any arriving gas far away. An imaginary wavenumber is from DFT's curvature along a direction that the optimiser's model gave, so its size is a lower limit. Stiff vibrations are the harmonic ones above 1300 cm⁻¹, of the atoms around the reacting bonds alone. Bader's charges are left out where their basins were doubtful, and on a slab with covalent bonds between like atoms, where their signs can mislead. Löwdin's are on another scale, and are too positive by the electrons that their orbitals miss, as their mean shows. A slab's gap and edges are those of the whole thin slab at its k-points, surface states and underside included, so they aren't the material's own. Those points omit Γ, so they can overstate even the slab's gap, and serve only to compare states. Where a molecule has no bound empty level, its LUMO is a state of its box. The dipole is the whole cell's, and is positive where its positive end is on top.", "in_order": [{"state": "the surface before the step", "is": "a minimum", "energy_eV": 0.0, "lengths_Å": {"C161–H165": 2.77, "Si160–C161": 1.87, "Si160–H165": 1.49}, "stiff_vibrations_per_cm": [1450, 1453, 2186, 2191, 3027, 3110, 3112], "bonded_neighbours_Å": {"Si160": "H166 1.49, H165 1.49, C161 1.87, Ge11 2.38", "C161": "H163 1.09, H164 1.09, H162 1.09, Si160 1.87", "H165": "Si160 1.49"}, "loewdin_charges_e": {"Si160": 0.63, "C161": -0.75, "H165": -0.09, "mean of all atoms": 0.04}, "gap_eV": {"r²SCAN+rVV10": 1.99, "HSE06-D3(BJ)": 2.44}, "band_edges_from_the_vacuum_eV": {"r²SCAN+rVV10": {"highest_filled": -5.24, "lowest_empty": -3.25}, "HSE06-D3(BJ)": {"highest_filled": -5.49, "lowest_empty": -3.05}}, "dipole_e_Å": 0.38}, {"state": "the path's start", "is": "a minimum", "energy_eV": -0.01, "lengths_Å": {"C161–H165": 2.78, "Si160–C161": 1.87, "Si160–H165": 1.49}}, {"state": "the saddle", "is": "a saddle", "energy_eV": 2.78, "lengths_Å": {"C161–H165": 1.52, "Si160–C161": 2.26, "Si160–H165": 1.52}, "angles_deg": {"Si160–C161–H165": 42, "Si160–H165–C161": 96}, "imaginary_wavenumber_per_cm": 1177, "stiff_vibrations_per_cm": [1442, 1455, 2123, 2173, 3051, 3158, 3181], "bonded_neighbours_Å": {"Si160": "H166 1.49, H165 1.52, C161 2.26, Ge11 2.37", "C161": "H163 1.08, H164 1.09, H162 1.09, Si160 2.26", "H165": "Si160 1.52"}, "loewdin_charges_e": {"Si160": 0.2, "C161": -0.56, "H165": 0.11, "mean of all atoms": 0.04}, "gap_eV": {"r²SCAN+rVV10": 1.97, "HSE06-D3(BJ)": 2.42}, "dipole_e_Å": 0.39}, {"state": "the path's end", "is": "a minimum", "energy_eV": 1.67, "lengths_Å": {"C161–H165": 1.09, "Si160–C161": 4.28, "Si160–H165": 3.85}, "bonded_neighbours_Å": {"Si160": "H166 1.52, Ge11 2.31, Si23 2.54", "C161": "H165 1.09, H162 1.09, H163 1.09, H164 1.09", "H165": "C161 1.09"}, "loewdin_charges_e": {"Si160": 0.06, "C161": -0.64, "H165": 0.2, "mean of all atoms": 0.04}, "gap_eV": {"r²SCAN+rVV10": 1.79, "HSE06-D3(BJ)": 2.24}, "dipole_e_Å": 0.18, "other_bonds_since_the_reactants": "Si23–Si160 formed"}, {"state": "the surface after the step", "is": "a minimum", "stiff_vibrations_per_cm": [2029], "bonded_neighbours_Å": {"Si160": "H166 1.52, Ge11 2.32, Si23 2.54"}, "loewdin_charges_e": {"Si160": 0.07, "mean of all atoms": 0.04}, "gap_eV": {"r²SCAN+rVV10": 1.79, "HSE06-D3(BJ)": 2.24}, "band_edges_from_the_vacuum_eV": {"r²SCAN+rVV10": {"highest_filled": -5.38, "lowest_empty": -3.59}, "HSE06-D3(BJ)": {"highest_filled": -5.61, "lowest_empty": -3.37}}, "dipole_e_Å": 0.16, "other_bonds_since_the_reactants": "Si23–Si160 formed"}, {"state": "the leaving gas", "is": "a molecule of CH₄", "lengths_Å": {"C161–H165": 1.09}, "bonded_neighbours_Å": {"C161": "H162 1.09, H165 1.09, H163 1.09, H164 1.09", "H165": "C161 1.09"}, "loewdin_charges_e": {"C161": -0.65, "H165": 0.21, "mean of all atoms": 0.04}, "homo_lumo_gap_eV": {"r²SCAN+rVV10": 9.74, "HSE06-D3(BJ)": 10.18}}]}, "structures": {"about": "Positions in Å of the reacting groups and the atoms that hold them, with the vacuum along +z. The slab is periodic in its plane, so two bonded atoms may be printed a cell apart. The minima and saddles are r²SCAN+rVV10's.", "the path's start": "Ge11 8.34 7.69 15.07; Si23 7.79 5.75 13.77; Si160 7.52 7.89 17.29; C161 8.79 8.77 18.34; H162 8.41 8.95 19.35; H163 9.70 8.18 18.41; H164 9.05 9.74 17.91; H165 6.24 8.65 17.23; H166 7.22 6.54 17.84", "the saddle": "Ge11 8.35 7.69 15.06; Si23 7.79 5.75 13.76; Si160 7.21 7.65 17.14; C161 8.83 8.87 18.16; H162 8.69 9.06 19.22; H163 9.62 8.15 18.01; H164 9.02 9.79 17.61; H165 7.32 8.91 17.99; H166 7.64 6.48 17.96", "the path's end": "Ge11 8.45 7.86 15.15; Si23 7.71 5.72 13.87; Si160 7.03 6.39 16.23; C161 9.20 9.28 18.53; H162 9.45 9.73 19.49; H163 9.42 8.22 18.55; H164 9.79 9.76 17.75; H165 8.14 9.43 18.33; H166 8.21 5.77 16.95"}, "run_times": ["relaxations with the learned potential PET-MAD and D3(BJ) (166 atoms): 35 s on 8 vCPUs (AMD EPYC).", "search for the step's paths with the learned potential PET-MAD and D3(BJ) (166 atoms): 3,992 s on 16 vCPUs (AMD EPYC).", "r²SCAN+rVV10 relaxation in our DFT code, with the learned potential PET-MAD choosing the steps, 2 runs (161 to 166 atoms): 84 to 85 s each on 16 vCPUs (AMD EPYC).", "r²SCAN+rVV10 single point in our DFT code, with a search for lower electronic states, 6 runs (161 to 166 atoms): 143 to 534 s each on 16 vCPUs (AMD EPYC, Intel Xeon).", "r²SCAN+rVV10 search for saddles and their ends in our DFT code, with the learned potential PET-MAD choosing the steps (166 atoms): 3,490 s on 16 vCPUs (Intel Xeon).", "r²SCAN+rVV10 relaxation of a molecule in our DFT code, with the learned potential PET-MAD choosing the steps (5 atoms): 23 s on 8 vCPUs (AMD EPYC).", "r²SCAN+rVV10 single point of a molecule in our DFT code, with a search for lower electronic states (5 atoms): 23 s on 8 vCPUs (AMD EPYC).", "rev-vdW-DF2 single point of a molecule in our DFT code, with a search for lower electronic states (5 atoms): 15 s on 8 vCPUs (Intel Xeon).", "RPBE single point of a molecule in our DFT code, with a search for lower electronic states (5 atoms): 6 s on 8 vCPUs (Intel Xeon).", "HSE06-D3(BJ) single point of a molecule in our DFT code, with a search for lower electronic states (5 atoms): 11 s on 8 vCPUs (Intel Xeon).", "ωB97M-V single point of a molecule in our DFT code, with a search for lower electronic states (5 atoms): 42 s on 8 vCPUs (Intel Xeon).", "rev-vdW-DF2 single point in our DFT code, with a search for lower electronic states (166 atoms): 141 s on 16 vCPUs (AMD EPYC).", "RPBE single point in our DFT code, with a search for lower electronic states (166 atoms): 112 s on 16 vCPUs (Intel Xeon).", "HSE06-D3(BJ) single point in our DFT code, with a search for lower electronic states (166 atoms): 27 s on one H200.", "ωB97M-V single point in our DFT code, with a search for lower electronic states (166 atoms): 80 s on one H200.", "rev-vdW-DF2 single points on 3 structures in our DFT code, with a search for lower electronic states (166 atoms): 277 s on 16 vCPUs (AMD EPYC).", "RPBE single points on 3 structures in our DFT code, with a search for lower electronic states (166 atoms): 230 s on 16 vCPUs (AMD EPYC).", "HSE06-D3(BJ) single points on 3 structures in our DFT code, with a search for lower electronic states (166 atoms): 64 s on one H200.", "ωB97M-V single points on 3 structures in our DFT code, with a search for lower electronic states (166 atoms): 237 s on one H200.", "r²SCAN+rVV10 force constants by finite differences in our DFT code, 4 runs (161 to 166 atoms): 373 to 1,244 s each on 16 vCPUs (AMD EPYC, Intel Xeon).", "r²SCAN+rVV10 force constants by finite differences in our DFT code (5 atoms): 59 s on 8 vCPUs (Intel Xeon).", "single points of a molecule or a capped cluster in HSE06-D3(BJ), ωB97M-V, r²SCAN+rVV10, in a triple-zeta basis, in our DFT code, 5 runs (5 to 23 atoms): 6 to 26 s each on 8 vCPUs (AMD EPYC, Intel Xeon).", "CCSD(T) of a molecule or a capped cluster in a triple-zeta basis, with MP2 in a quadruple-zeta one, in our DFT code, 4 runs (18 to 23 atoms): 60 to 183 s each on 16 vCPUs (AMD EPYC).", "CCSD(T) of a molecule or a capped cluster in a triple-zeta basis, with MP2 in a quadruple-zeta one, in our DFT code (5 atoms): 5 s on 8 vCPUs (Intel Xeon)."]}